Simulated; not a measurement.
{"step": "CCHC* → CHC* + C*", "covered_by": "CO*, 4 in the cell, or 4.0 a nm²", "face": "Rh(111)", "about": "Part of a network of reactions for the thermal atomic layer deposition of Rh on itself. The slab was cut from the crystal at rev-vdW-DF2's lattice (a = 3.811 Å), and is 6.6 Å thick, with its lowest 50% of atoms held. In rev-vdW-DF2's tests of this slab with Cl, CO and an adatom, a finer k-mesh than the energies' moved an energy of adsorption by up to 0.01 eV (0.6%), a wider cell (where the site was the same) by 0.04 eV (2.1%), and more held layers by 0.06 eV (3.0%), where the percentages are of those energies' mean size. The clean slab has no moment in rev-vdW-DF2, but r²SCAN+rVV10 has a magnetic state that is 3 meV an atom lower, which isn't used.", "method": "Plane-wave PAW DFT in our DFT code. rev-vdW-DF2 made the structures and vibrations, from starts that learned potentials proposed, and r²SCAN+rVV10, optB88-vdW and RPBE are single points on those structures. optB88-vdW is close kin to rev-vdW-DF2, so their agreement shows little. RPBE has no dispersion, so it binds large fragments too weakly, to the slab and to each other. A star marks what is adsorbed. Energies are electronic, with no zero-point energy unless they say so. PET-MAD ran with D3 dispersion. The slab is Rh64, with its lowest 32 atoms held, in a cell of 1.01 nm² by 22.5 Å, with a dipole correction. Its k-mesh is 2×2 shifted for structures and 3×3 shifted for energies, which are extrapolated from a Gaussian smearing of 0.2 eV. Each energy had a search for lower electronic states. rev-vdW-DF2's also tested for a magnet, and the other methods have spin only where it found one. In a bond or a structure the slab's atoms are marked (s) and the layer's (l), and z is from the slab's highest atom under the layer alone. Atoms count as bonded within 1.22 times the sum of their covalent radii plus 0.1 Å, and hollows of different stacking aren't told apart. Wavenumbers are with the slab held still, so by the reduced mass the stretch of a bond to one of its atoms is too low, by up to about half where that atom is much the lighter. The layer is held still too, so the stretch of a heavy atom's bond to one of its light atoms can be several times too low. The layer's copies are spectators, and whatever the equation names is added to them. Every structure has that same count, which stay whole on the slab but are arranged anew, and its energy is taken against the layer alone, as its own search arranged it, which needn't be the lowest way. What is added can squeeze the spectators into the rest of a small cell, which can cost more than on a wide face at this coverage. Only a metal atom that is added, bare or in a complex, may bond to spectators, and not if one of its ligands is their like. Any other bond to one counts as another species, and so as another step. Whether such a layer would form, or last at a process's temperature, isn't tested here. Each reactant and product is at its lowest found, in a cell of its own with the whole layer.", "the_layer_alone_in_rev-vdW-DF2": {"copies_by_their_bonds": {"C to 3 Rh": 4}}, "search": "The learned potential PET-MAD began 18 scans and 40 guesses with the bonds half made, tried tops in 112 further arrangements of the spectators, and refined the lowest. DFT tried 3 of its lowest paths, and a lower one may exist. Moves between sites, of the spectators too, are taken to be faster than the step.", "known_errors": ["Against 15 barriers of small molecules on Ru, Rh, Ir and NiAl, derived from measurements (three are those of functionals that match molecular beams, one of them RPBE), the mean absolute error was 0.41 eV (46% of the mean size) in rev-vdW-DF2, 0.50 (55%) in r²SCAN+rVV10, 0.35 (39%) in optB88-vdW and 0.16 (18%) in RPBE. On average rev-vdW-DF2 put the 7 from the gas 0.56 eV (77%) too low, the 5 splittings on the surface 0.29 eV (31%) too low and the 3 recombinations 0.28 eV (22%) too high. In rev-vdW-DF2, 29 differences between them of over 0.2 eV (0.87 on average) were 58% off, and 86% had the right sign. So rev-vdW-DF2 missed our pass mark (0.2 eV and 25%, with differences under 50% off and 85% right in sign). RPBE met it. Trends between faces are barely tested. No measured case had a halogen, a precursor or a large ligand, or was on Mo or a silicide.", "That check is of clean faces. Among spectators only two values were checked, water's binding among O on Ru and CO's barrier to burning among O on Rh (with 0.44 of a layer, against the measured 0.5), and the mean absolute error was 0.18 eV (20% of the mean size) in rev-vdW-DF2, 0.33 (37%) in r²SCAN+rVV10, 0.18 (21%) in optB88-vdW and 0.27 (30%) in RPBE. These are too few for a pass.", "A lower arrangement may exist. A fragment that is no step's reactant has seldom had such a start.", "Of 161 random states and tops on covered faces, a search twice as long from another seed found one lower by over 0.1 eV for 29 (18%), by 1.12 eV at most, and only a higher one for 25. It found one for 1 of the 2 that had none.", "In 14 random cases with no spin in the narrower cells, VASP's r²SCAN+rVV10 gave the saddles' heights over their two ends within 0.008 eV of this program's on average (1.0% of their mean size), and 0.04 eV at worst."], "outcome": "The top is a saddle that was converged on DFT's forces, with a negative curvature along its mode. DFT relaxations from its two sides gave the structures before and after it. Those could stop at 0.05 eV/Å, so either may be a shelf and no true minimum.", "top_above_the_reactants_eV": {"covered": {"rev-vdW-DF2": 1.22, "r²SCAN+rVV10": 1.25, "optB88-vdW": 1.27, "RPBE": 1.36, "range": "0.14 eV, 11% of their mean size (0.05 eV without RPBE)"}, "clean": {"rev-vdW-DF2": 1.13, "r²SCAN+rVV10": 1.13, "optB88-vdW": 1.13, "RPBE": 1.18}}, "top_above_the_products_eV": {"covered": {"rev-vdW-DF2": 1.07, "r²SCAN+rVV10": 1.21, "optB88-vdW": 1.03, "RPBE": 1.0, "range": "0.21 eV, 19% of their mean size (0.18 eV without RPBE)"}, "clean": {"rev-vdW-DF2": 1.15, "r²SCAN+rVV10": 1.31, "optB88-vdW": 1.09, "RPBE": 1.11}}, "reaction_energy_eV": {"covered": {"rev-vdW-DF2": 0.16, "r²SCAN+rVV10": 0.04, "optB88-vdW": 0.24, "RPBE": 0.36, "range": "0.32 eV, 160% of their mean size (0.20 eV without RPBE)", "signs": "agree"}, "clean": {"rev-vdW-DF2": -0.02, "r²SCAN+rVV10": -0.18, "optB88-vdW": 0.04, "RPBE": 0.07}}, "rise_of_the_top_from_the_clean_face_eV": {"rev-vdW-DF2": 0.17, "r²SCAN+rVV10": 0.2, "optB88-vdW": 0.14, "RPBE": 0.22, "range": "0.08 eV, 44% of their mean size (0.06 eV without RPBE)", "signs": "agree"}, "rates": {"about": "By transition-state theory, at kT/h over the highest in free energy of the top and the two sides, with no tunnelling, diffusion or count of equivalent paths. Where two fragments meet, a constant is per site, and is to be multiplied by both coverages. The adsorbate's atoms vibrate harmonically on a rigid slab, with imaginary modes and those under 50 cm⁻¹ raised to that, which understates the entropy of what is loosely bound. They leave out the layer's own vibrations and the entropy of its arrangements.", "°C": [200, 300, 400], "forward": {"rev-vdW-DF2_zero_point_change_to_the_top_eV": -0.1, "rev-vdW-DF2_prefactor_over_the_top_at_300_°C_per_s": "2.1e+13", "log10_rate_constant_per_s": {"rev-vdW-DF2": [1.2, 3.4, 5.0], "r²SCAN+rVV10": [0.9, 3.1, 4.7], "optB88-vdW": [0.7, 3.0, 4.6], "RPBE": [-0.2, 2.2, 4.0], "range": [1.4, 1.2, 1.0], "range_without_RPBE": [0.5, 0.4, 0.4]}}, "backward": {"rev-vdW-DF2_zero_point_change_to_the_top_eV": -0.03, "rev-vdW-DF2_prefactor_over_the_top_at_300_°C_per_s": "7.2e+12", "log10_rate_constant_per_s": {"rev-vdW-DF2": [1.7, 3.7, 5.1], "r²SCAN+rVV10": [0.2, 2.4, 4.0], "optB88-vdW": [2.2, 4.1, 5.4], "RPBE": [2.5, 4.3, 5.6], "range": [2.3, 1.9, 1.6], "range_without_RPBE": [2.0, 1.7, 1.4]}}}, "in_rev-vdW-DF2": {"apart": {"CCHC*": "C to 3 Rh (×2); C to 1 Rh", "C*": "C to 3 Rh", "CHC*": "C to 3 Rh (×2)"}, "along_the_path": {"before": {"eV_against_the_top_on_the_structures_mesh": -1.27, "parting_C2–C4_Å": 1.45, "bonded": "C to 3 Rh (×2); C to 1 Rh"}, "top": {"eV_against_the_top_on_the_structures_mesh": 0.0, "parting_C2–C4_Å": 2.2, "bonded": "C to 3 Rh (×2); C to 1 Rh"}, "after": {"eV_against_the_top_on_the_structures_mesh": -0.66, "parting_C2–C4_Å": 3.22, "bonded": "C to 3 Rh (×2); C to 2 Rh"}}, "at_the_top": {"bonds_to_the_slab_Å": {"C1–Rh(s)": [1.97, 2.01, 2.19], "C2–Rh(s)": [2.1], "C4–Rh(s)": [1.87, 1.9, 2.0]}, "own_bonds_Å": {"C1–C2": 1.33, "C2–H3": 1.08}, "bader_charge_e": -0.58, "bader_charges_e": {"C1": -0.26, "C2": -0.16, "H3": 0.18, "C4": -0.34}, "work_function_eV": {"the_layer_alone": 6.57, "with_it": 6.21}, "wavenumbers_cm-1": "283i 239 323 365 390 454 478 556 594 844 1391 3192", "to_the_nearest_spectators_Å": ["C4–C(l) 3.35", "C2–C(l) 4.13", "C1–C(l) 4.49"], "structure_Å": "C1 0.00 0.00 1.29; C2 -0.96 -0.57 2.01; H3 -1.26 -0.92 2.99; C4 -2.88 -0.03 1.08; Rh(s) -1.48 -0.99 0.02; Rh(s) 1.25 -0.91 0.01; Rh(s) -0.10 1.46 -0.03; Rh(s) -2.83 1.50 -0.01; Rh(s) -4.22 -0.94 0.09; C(l) -5.71 -1.78 1.50; C(l) 1.22 -4.03 1.41; C(l) 3.92 2.20 1.37"}}, "run_times": ["a search for a fragment's layers with the learned potential PET-MAD (104 atoms): 1,546 s on 16 vCPUs (AMD EPYC).", "anneals by molecular dynamics, and relaxations with a learned potential, and not DFT (72 atoms): 79 s on one shared H100.", "relaxations with a learned potential, and not DFT (72 atoms): 1 s on one shared H100.", "rev-vdW-DF2 relaxation of a slab in our DFT code, 4 runs (72 atoms): 45 to 141 s each on 16 vCPUs (AMD EPYC).", "rev-vdW-DF2 single point on a slab in our DFT code, with a search for lower electronic states, 4 runs (72 to 76 atoms): 38 to 312 s each on 16 vCPUs (AMD EPYC, Intel Xeon).", "a search for a fragment's poses with the learned potential PET-MAD (68 atoms): 337 s on 16 vCPUs (AMD EPYC).", "a search for a step's saddles with the learned potential PET-MAD, 2 runs (68 to 76 atoms): 717 to 1,923 s each on 16 vCPUs (AMD EPYC, Intel Xeon).", "a search for a fragment's poses among spectators with the learned potential PET-MAD (76 atoms): 169 s on 16 vCPUs (AMD EPYC).", "rev-vdW-DF2 search for a saddle and its ends in our DFT code, with the learned potential PET-MAD choosing the steps (76 atoms): 880 s on 16 vCPUs (Intel Xeon).", "r²SCAN+rVV10 single point on a slab in our DFT code, with a search for lower electronic states, 2 runs (72 to 76 atoms): 161 to 355 s each on 16 vCPUs (AMD EPYC, Intel Xeon).", "optB88-vdW single point on a slab in our DFT code, with a search for lower electronic states, 2 runs (72 to 76 atoms): 59 to 73 s each on 16 vCPUs (AMD EPYC, Intel Xeon).", "RPBE single point on a slab in our DFT code, with a search for lower electronic states, 2 runs (72 to 76 atoms): 44 to 69 s each on 16 vCPUs (AMD EPYC, Intel Xeon).", "rev-vdW-DF2 force constants of an adsorbate by finite differences in our DFT code (76 atoms): 478 s on 16 vCPUs (Intel Xeon)."]}